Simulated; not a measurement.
{"fragment": "Al(CH3)Cl2", "formula": "AlCH3Cl2", "face": "θ-CuAl₂(001)", "about": "Part of a network of reactions for the thermal atomic layer deposition of CuAl2 on itself. The slab was cut from the crystal at rev-vdW-DF2's lattice (a = 6.044, c = 4.870 Å), and is 7.1 Å thick, with its lowest 55% of atoms held and Al outermost. In rev-vdW-DF2 it had the lowest surface energy of 29 endings of 9 low-index faces that aren't polar, each in its smallest cell, at chemical potentials midway between those of the film's equilibria with its two neighbouring solids. In rev-vdW-DF2's tests of this slab with Cl, CO and an adatom, a finer k-mesh than the energies' moved an energy of adsorption by up to 0.07 eV (5.8%), a wider cell (where the site was the same) by 0.02 eV (1.8%), and more held layers by 0.10 eV (8.0%), where the percentages are of those energies' mean size. The film is taken to be this form of the crystal, though it may grow in another, or be amorphous.", "method": "Plane-wave PAW DFT. rev-vdW-DF2 made the structures and vibrations, from starts that learned potentials proposed, and r²SCAN+rVV10, optB88-vdW and RPBE are single points on those structures. optB88-vdW is close kin to rev-vdW-DF2, so their agreement shows little, and RPBE has no dispersion, so it binds large fragments too weakly. A star marks what is adsorbed. Each fragment is alone in its cell on a clean face, where a film that grows is crowded and rough. Energies are electronic, with no zero-point energy unless they say so. The slab is Al64Cu24, with its lowest 48 atoms held, in a cell of 1.46 nm² by 25 Å, with a dipole correction. Its k-mesh is 3×3 for structures and 3×3 for energies, which are extrapolated from a Gaussian smearing of 0.2 eV. Each energy had a search for lower electronic states. rev-vdW-DF2's also tested for a magnet, and the other methods have spin only where it found one. Free molecules and solids were relaxed in rev-vdW-DF2 too, in cells and meshes of their own, and each method has one cutoff for them and the slab. Atoms count as bonded within 1.22 times the sum of their covalent radii plus 0.1 Å, and hollows of different stacking aren't told apart. Wavenumbers are with the slab held still, so by the reduced mass the stretch of a bond to one of its atoms is too low, by up to about half where that atom is much the lighter.", "search": "The learned potential PET-MAD relaxed 112 starts, which were made by docking it at random sites. It then tried 64 changes to the lowest. Another learned potential relaxed 144 more starts. DFT relaxed 5 of the proposed structures.", "known_errors": ["Against 9 binding energies of H, O and small molecules on Ru, Rh and Ir, derived from measurements, the mean absolute error was 0.33 eV (29% of the mean size) in rev-vdW-DF2, 0.49 (43%) in r²SCAN+rVV10, 0.33 (29%) in optB88-vdW and 0.29 (25%) in RPBE. In rev-vdW-DF2, all of them were too strong. RPBE's error is mostly that of NH₃ and two alkanes, which it binds too weakly or not at all. In rev-vdW-DF2, 7 differences between them of over 0.2 eV (0.61 on average) were 25% off, and 100% had the right sign. So rev-vdW-DF2 missed our pass mark (0.2 eV and 25%, with differences under 50% off and 85% right in sign). Trends between faces are barely tested. No measured case had a halogen, a precursor or a large ligand, or was on Mo or a compound.", "In all 26 whole reactions that were checked against tabulated enthalpies (of metal halides, carbonyls and RuO₄), all four methods put the way from the gaseous precursor to the film too far uphill, by a mean 1.6 to 1.9 eV a molecule (47% to 57% of the mean size). Their spread doesn't show this error, and how it's shared among the steps is unknown.", "A random 75 early fragments were searched again, about three times as hard and from another seed. In rev-vdW-DF2 that found a state over 0.1 eV lower (3% of a mean formation energy) in 6 of them, by at most 0.8 eV. The larger ones among them had had about 50 to 65 starts on PET-MAD, where later ones have 112."], "first_starts_that_became_something_else_on_PET-MAD": {"Al(CH3)Cl* + Cl*": 6, "AlCl2* + CH3*": 1}, "adsorption_energy_eV": {"reaction": "Al(CH3)Cl2(g) → Al(CH3)Cl2*", "rev-vdW-DF2": -1.64, "r²SCAN+rVV10": -1.63, "optB88-vdW": -1.73, "RPBE": -0.94, "range": "0.79 eV, 53% of their mean size (0.10 eV without RPBE)", "signs": "agree"}, "formation_energy_eV": {"reaction": "Al(solid) + CH4(g) + 2 HCl(g) → Al(CH3)Cl2* + 1.5 H2(g)", "rev-vdW-DF2": -3.17, "r²SCAN+rVV10": -3.18, "optB88-vdW": -3.51, "RPBE": -2.36, "range": "1.15 eV, 38% of their mean size (0.34 eV without RPBE)", "signs": "agree"}, "desorption": {"about": "Whole, by detailed balance with an ideal gas, assuming that every collision sticks with no barrier, on 15 sites a nm². It may react sooner. The adsorbate's atoms vibrate harmonically on a rigid slab, with imaginary modes and those under 50 cm⁻¹ raised to that, which understates the entropy of what is loosely bound.", "°C": [200, 300, 400], "rev-vdW-DF2_zero_point_change_on_adsorbing_eV": 0.01, "free_energy_of_adsorption_at_10_Pa_eV": {"rev-vdW-DF2": [-0.33, -0.07, 0.18], "r²SCAN+rVV10": [-0.33, -0.07, 0.19], "optB88-vdW": [-0.43, -0.17, 0.09], "RPBE": [0.37, 0.63, 0.89]}, "log10_rate_constant_per_s": {"rev-vdW-DF2": [0.3, 3.2, 5.2], "r²SCAN+rVV10": [0.4, 3.2, 5.2], "optB88-vdW": [-0.7, 2.4, 4.5], "RPBE": [7.8, 9.4, 10.5], "range": [8.5, 7.0, 6.0], "range_without_RPBE": [1.1, 0.8, 0.7]}}, "in_rev-vdW-DF2": {"bonded": "Al to 1 Al; Cl to 1 Al (×2)", "bonds_to_the_slab_Å": {"Al1–Al(s)": [2.56], "Cl6–Al(s)": [2.41], "Cl7–Al(s)": [2.41]}, "own_bonds_Å": {"Al1–C2": 1.96, "C2–H3": 1.1, "C2–H4": 1.1, "C2–H5": 1.1, "Al1–Cl6": 2.34, "Al1–Cl7": 2.35}, "bader_charge_e": "not given, as its basins were doubtful", "work_function_eV": {"clean": 4.06, "with_it": 4.28}, "largest_move_of_a_slab_atom_Å": 0.39, "wavenumbers_cm-1": "54 63 64 88 110 123 126 171 172 227 284 299 625 647 657 1175 1399 1400 2931 3012 3012", "poses_and_their_eV_above_it_on_the_structures_mesh": [["Al to 1 Al; Cl to 1 Al (×2)", 0.0], ["Al to 2 Al; Cl to 1 Al (×2)", 0.02], ["Al to 1 Al; Cl to 1 Al (×2)", 0.02], ["Al to 4 Al and 1 Cu; Cl to 1 Al (×2)", 0.23]], "structure_Å": "Al1 0.00 0.00 2.64; C2 0.63 -0.50 4.43; H3 1.66 -0.17 4.59; H4 0.00 -0.05 5.21; H5 0.60 -1.59 4.56; Cl6 -2.28 -0.54 2.58; Cl7 -0.09 2.35 2.61; Al(s) 0.85 -0.30 0.24; Al(s) -2.12 -1.07 0.24; Al(s) -0.11 2.84 0.26"}, "run_times": ["a search for a fragment's poses with the learned potential PET-MAD (95 atoms): 448 s on 16 vCPUs (AMD EPYC).", "relaxations with a learned potential, and not DFT (95 atoms): 24 s on one shared H100.", "rev-vdW-DF2 relaxation of a slab, 6 runs (88 to 95 atoms): 45 to 330 s each on 16 vCPUs (AMD EPYC).", "rev-vdW-DF2 single point on a slab, with a search for lower electronic states, 4 runs (88 to 95 atoms): 29 to 365 s each on 16 vCPUs (AMD EPYC).", "r²SCAN+rVV10 single point on a slab, with a search for lower electronic states, 2 runs (88 to 95 atoms): 112 to 215 s each on 16 vCPUs (AMD EPYC).", "optB88-vdW single point on a slab, with a search for lower electronic states, 2 runs (88 to 95 atoms): 32 to 92 s each on 16 vCPUs (AMD EPYC).", "RPBE single point on a slab, with a search for lower electronic states, 2 runs (88 to 95 atoms): 34 to 50 s each on 16 vCPUs (AMD EPYC).", "rev-vdW-DF2 force constants of an adsorbate by finite differences in the DFT code, 2 runs (95 atoms): 534 to 768 s each on 16 vCPUs (AMD EPYC)."]}